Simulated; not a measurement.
{"formula": "Sn2P2Se6", "space_group": "P2_1/c", "property": "relaxed structure and ground state", "method": {"name": "vdW-DF2", "program": "VASP 6.6.1", "in_general": "The crystal is relaxed with density functional theory in VASP, a plane-wave PAW code, using vdW-DF2, a nonlocal van der Waals functional, with spin. DFT starts from a learned potential's guess (PET-MAD or PET-OMat) where that lies near the starting structure, and from the starting structure too where the guess goes far. A few collinear magnetic orders are tried wherever a moment survives, and the relaxation keeps the starting symmetry unless such an order lowers it. All this is at 0 K, for perfectly ordered crystals, without zero-point energy, spin–orbit coupling or a Hubbard U. VASP gives the energies, forces and stresses, and our own optimiser moves the atoms and the cell, with the stress corrected for the finite cutoff."}, "notes": ["Its formula, as written here, counts as 2 formula units."], "caution": "Some of these results are doubtful; see the notes after them.", "structure": {"cell": {"a": 7.295, "b": 7.893, "c": 12.536, "beta": 124.13}, "sites": [["Sn", "4e", 0.2613, 0.1327, 0.2977], ["P", "4e", 0.1182, 0.6085, 0.067], ["Se", "4e", 0.103, 0.1861, 0.9397], ["Se", "4e", 0.2833, 0.706, 0.9668], ["Se", "4e", 0.371, -0.0012, 0.7643]], "relaxed_in": "vdW-DF2", "starting_structure": "a measured one from the Crystallography Open Database", "before_relaxation": {"space_group": "P2_1/c", "cell": {"a": 6.81, "b": 7.679, "c": 11.706, "beta": 124.47}, "sites": [["Sn", "4e", 0.2158, 0.1251, 0.254], ["P", "4e", 0.1249, 0.6062, 0.0649], ["Se", "4e", 0.1083, 0.1916, 0.944], ["Se", "4e", 0.2862, 0.6979, 0.9585], ["Se", "4e", 0.3787, 0.0075, 0.7693]]}}, "values": {"volume_Å3_per_atom": 29.88, "density_g_per_cm3": 4.3, "formation_energy_eV_per_atom": -0.232, "band_gap_eV": 1.31, "least_direct_gap_eV": 1.42, "magnetic_order": "none"}, "measured": ["Measured at an unlisted temperature: a = 6.810 Å, b = 7.679 Å, c = 11.706 Å and β = 124.47° (Soviet Physics, Crystallography 33, 761, 1988; COD 1540830). The relaxed volume is 18.4% larger. In the measured cell, the relaxed fractional coordinates put the farthest atom 0.43 Å from its measured place."], "notes_on_the_results": {"notes": ["Relaxed Sn₂P₂Se₆ (its formula unit is taken as SnPSe₃): space group P2_1/c, 20 atoms in the primitive cell, 29.88 Å³ per atom, 4.30 g/cm³", "Neighbours: Sn has 5 Se at 2.98 to 3.36 Å [2 more Se at 3.66 to 3.69 Å]. P has 3 Se (2 at 2.26 and 1 at 2.31 Å) and 1 P at 2.34 Å. Se1 has 1 P at 2.26 Å and 1 Sn at 2.98 Å (P–Se–Sn 98°). Se2 has 1 P at 2.31 Å and 2 Sn at 3.01 and 3.36 Å. Se3 has 1 P at 2.26 Å and 2 Sn at 3.11 and 3.35 Å.", "DFT ends in this structure from the starting structure. From a learned potential's guess it ends in another form, which isn't clearly lower.", "Formation energy: −0.232 eV per atom, from grey Sn (space group Fd-3m), black P (space group Cmce; measured enthalpies usually start from red P or else from white P, which lies higher) and trigonal Se (space group P3_121).", "Magnetism: no moments survive from a start with parallel spins.", "Band gap (vdW-DF2): 1.31 eV, indirect, from a point near k = (0.25, 0, −0.03) to a point near k = (0.5, 0.25, 0). The least direct gap is 1.42 eV, at a point near k = (0.01, 0.31, 0.07). Here k is in the reciprocal axes of the conventional cell."]}, "run_times": {"this_calculation": ["VASP, vdW-DF2 single point, 2 runs (20 atoms, 12 k-points, spin-polarised, light settings): 64 to 73 s each on 32 vCPUs (AMD EPYC).", "The learned potential PET-OMat, finite-difference Hessian to precondition DFT's relaxation, 6 runs (20 atoms): 10 to 11 s each on 4 vCPUs (AMD EPYC), summing to 64 s.", "VASP, vdW-DF2 relaxation, 6 runs (20 atoms): from 2.6 min (8 k-points, 4 steps) to 10 min (12 k-points, 7 steps) on 32 vCPUs, summing to 32 min.", "VASP, vdW-DF2 single point with band energies (20 atoms, 24 k-points, bands at 157 k-points): 8.4 min on 32 vCPUs (Intel Xeon).", "Together these used 23 vCPU-hours."]}}